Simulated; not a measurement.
{"formula": "Cu2PtSn", "space_group": "Pmmn", "property": "band gap", "method": {"name": "HSE06, without phonons or spin–orbit coupling", "program": "dft", "known_error": "In our tests HSE06 closed several narrow gaps, of up to 0.3 eV, and an optical one of 0.75 eV. A zero can also be false where the real crystal has a lower symmetry."}, "structure": {"origin_choice": 2, "cell": {"a": 4.409, "b": 5.509, "c": 4.887}, "sites": [["Cu", "4e", 0.25, 0.0018, 0.1453], ["Pt", "2a", 0.25, 0.25, 0.6694], ["Sn", "2b", 0.25, 0.75, 0.6593]], "relaxed_in": "r²SCAN", "starting_structure": "a calculated one from the Open Quantum Materials Database"}, "values": {"band_gap_eV": 0.0, "band_gap_with_spin_orbit_eV": null}, "ground_state": {"method": "r²SCAN", "program": "dft", "energy_above_hull_meV_per_atom": 117, "band_gap_eV": 0.0, "band_gap_with_spin_orbit_eV": 0.0, "magnetic_order": "none"}, "notes_on_the_results": {"notes": ["HSE06 with spin–orbit coupling wasn't run, since so plain a metal would have no gap with it either."]}, "run_times": {"this_property": ["HSE06 single point with band energies (8 atoms, 128 k-points, bands at 5 k-points): 51 s on 16 vCPUs (Intel Xeon)."]}}